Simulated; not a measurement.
{"formula": "BaGa12O19", "space_group": "P6_3mc", "property": "phonon spectrum", "method": {"name": "harmonic phonons by finite displacements in r²SCAN", "program": "The DFT code for the forces and phonopy 4.13 for the interpolation, with our own scripts for the force constants and sums", "known_error": "In our tests of r²SCAN on insulators without moments, the highest optical frequency at Γ, without any longitudinal shift, was typically 1.3% from the measured one (91 crystals) and the entropy at 298 K 1.2% (62), with nine in ten within about 6 and 4%, but one soft polar mode was 30% too low."}, "notes": ["The force constants are from frozen waves at 4 distinct wavevectors, on a superlattice that is at least 11 Å across.", "The LO–TO splitting is from Born charges and ε∞ found by perturbation theory with r²SCAN.", "The sums over the modes are given whether or not the crystal survives to each temperature, and leave out anharmonicity and thermal expansion.", "An instability between the calculated wavevectors could be missed, as could a weak one to a uniform strain.", "The Debye temperature is that of a Debye spectrum with the same mean frequency, and can lie far from the usual one, which rests on the sound waves.", "The dispersion's lines are in the reciprocal axes of the conventional cell, and run from Γ up to the wave that doubles the primitive cell. A point with * is interpolated, which is least sure for the lowest branches, and can make a real mode imaginary. At ζ = 0 the longitudinal modes have their shift for that direction. Only the lowest and the highest modes are listed, and … stands for the rest.", "The remaining notes are on the crystal's structure and ground state.", "The gap in r²SCAN is typically 20 to 30% too narrow, by our tests."], "values": {"has_imaginary_modes": false, "highest_frequency_cm-1": 758, "optical_frequencies_at_gamma_cm-1": [45, 45, 52, 52, 72, 84, 84, 93, 94, 94, 103, 110, 110, 113, 116, 117, 123, 124, 128, 128, 128, 128, 130, 151, 160, 160, 162, 162, 163, 163, 166, 166, 173, 173, 174, 174, 178, 178, 178, 178, 185, 192, 198, 206, 206, 206, 206, 208, 208, 208, 219, 219, 220, 220, 232, 232, 245, 245, 247, 247, 250, 258, 258, 263, 263, 280, 280, 282, 283, 284, 284, 284, 291, 294, 294, 294, 294, 305, 305, 309, 310, 310, 313, 313, 315, 316, 316, 329, 329, 330, 333, 336, 336, 338, 338, 338, 346, 346, 350, 350, 368, 369, 375, 375, 377, 377, 416, 422, 422, 423, 423, 425, 429, 434, 441, 441, 445, 445, 467, 467, 467, 467, 478, 478, 479, 479, 484, 492, 492, 492, 492, 493, 495, 507, 512, 512, 512, 512, 519, 543, 543, 544, 544, 551, 551, 562, 562, 564, 564, 566, 570, 572, 572, 572, 572, 591, 591, 594, 594, 596, 596, 597, 597, 607, 607, 608, 608, 619, 656, 656, 656, 656, 658, 658, 665, 665, 665, 665, 700, 709, 710, 722, 723, 734, 734, 738, 742, 753, 753], "frequencies_at_zone_boundary_cm-1": {"A": [24, 24, 24, 24, 46, 46, 70, 70, 70, 70, 96, 96, 104, 104, 104, 104, 116, 116, 123, 123, 128, 128, 128, 128, 131, 131, 162, 162, 162, 162, 164, 164, 164, 164, 164, 164, 173, 173, 173, 173, 178, 178, 178, 178, 195, 195, 206, 206, 207, 207, 207, 207, 219, 219, 226, 226, 226, 226, 235, 235, 246, 246, 246, 246, 261, 261, 261, 261, 282, 282, 282, 282, 283, 283, 289, 289, 294, 294, 294, 294, 307, 307, 307, 307, 315, 315, 315, 315, 315, 315, 332, 332, 332, 332, 334, 334, 338, 338, 348, 348, 348, 348, 366, 366, 376, 376, 376, 376, 416, 416, 422, 422, 422, 422, 429, 429, 443, 443, 443, 443, 467, 467, 467, 467, 478, 478, 478, 478, 487, 487, 492, 492, 492, 492, 501, 501, 512, 512, 512, 512, 519, 519, 543, 543, 544, 544, 552, 552, 563, 563, 563, 563, 570, 570, 572, 572, 572, 572, 592, 592, 592, 592, 596, 596, 596, 596, 608, 608, 608, 608, 656, 656, 656, 656, 658, 658, 665, 665, 665, 665, 700, 700, 710, 710, 722, 722, 734, 734, 742, 742, 753, 753], "M": [71, 74, 93, 96, 96, 98, 109, 110, 111, 112, 118, 120, 120, 121, 129, 130, 130, 134, 135, 135, 135, 140, 142, 144, 148, 156, 159, 160, 162, 164, 164, 165, 176, 183, 184, 189, 192, 193, 193, 196, 201, 201, 206, 208, 215, 217, 219, 220, 225, 225, 227, 232, 233, 233, 238, 242, 244, 245, 246, 248, 249, 250, 251, 259, 262, 265, 265, 266, 267, 277, 278, 280, 283, 283, 286, 287, 287, 293, 294, 296, 297, 298, 304, 305, 305, 308, 313, 315, 316, 317, 317, 319, 329, 332, 338, 340, 342, 348, 349, 350, 364, 364, 369, 375, 381, 384, 386, 387, 389, 394, 399, 405, 408, 412, 420, 430, 433, 440, 445, 447, 450, 453, 454, 457, 460, 465, 466, 474, 480, 483, 485, 486, 498, 499, 500, 502, 506, 519, 520, 524, 543, 544, 556, 556, 557, 558, 560, 562, 563, 565, 567, 567, 573, 575, 577, 577, 589, 589, 606, 606, 613, 614, 620, 620, 620, 625, 631, 631, 637, 642, 646, 648, 648, 648, 659, 661, 671, 672, 678, 681, 684, 685, 706, 707, 712, 713, 719, 721, 736, 738, 758, 758], "L": [73, 73, 94, 94, 97, 97, 110, 110, 111, 111, 119, 119, 120, 120, 129, 129, 131, 131, 135, 135, 140, 140, 142, 142, 151, 151, 160, 160, 164, 164, 165, 165, 179, 179, 186, 186, 191, 191, 197, 197, 201, 201, 206, 206, 218, 218, 218, 218, 225, 225, 226, 226, 235, 235, 243, 243, 245, 245, 248, 248, 250, 250, 250, 250, 264, 264, 266, 266, 272, 272, 279, 279, 284, 284, 287, 287, 291, 291, 295, 295, 297, 297, 300, 300, 311, 311, 314, 314, 316, 316, 318, 318, 330, 330, 339, 339, 347, 347, 348, 348, 364, 364, 372, 372, 383, 383, 386, 386, 392, 392, 402, 402, 410, 410, 426, 426, 435, 435, 445, 445, 453, 453, 454, 454, 465, 465, 468, 468, 480, 480, 486, 486, 499, 499, 500, 500, 516, 516, 519, 519, 544, 544, 556, 556, 559, 559, 560, 560, 564, 564, 567, 567, 574, 574, 577, 577, 589, 589, 606, 606, 614, 614, 620, 620, 622, 622, 631, 631, 640, 640, 647, 647, 648, 648, 660, 660, 672, 672, 679, 679, 685, 685, 706, 706, 712, 712, 720, 720, 737, 737, 758, 758]}, "dispersion_cm-1": {"(ζ, 0, 0)": {"ζ = 0": [0, 0, 0, 45, 45, 52, 52, 72, 84, 84, 93, 94, 96, 103, 110, 110, 113, 116, 117, 123, 124, "…", 734, 738, 742, 753, 753], "ζ = 1/4*": [53, 59, 64, 75, 76, 85, 89, 100, 102, 103, 107, 111, 114, 117, 125, "…", 730, 737, 738, 754, 755], "ζ = 1/2": [71, 74, 93, 96, 96, 98, 109, 110, 111, 112, 118, 120, 120, 121, 129, "…", 721, 736, 738, 758, 758]}, "(ζ, ζ, 0)": {"ζ = 0": [0, 0, 0, 45, 45, 52, 52, 72, 84, 84, 93, 94, 96, 103, 110, 110, 113, 116, 117, 123, 124, "…", 734, 738, 742, 753, 753], "ζ = 1/3*": [71, 73, 100, 100, 103, 103, 105, 105, 122, 123, 126, 126, 129, 129, 133, 133, 145, 146, 147, 147, 149, 149, "…", 711, 711, 717, 717, 734, 734, 757, 757], "ζ = 1/2": [71, 74, 93, 96, 96, 98, 109, 110, 111, 112, 118, 120, 120, 121, 129, "…", 721, 736, 738, 758, 758]}, "(0, 0, ζ)": {"ζ = 0": [0, 0, 0, 45, 45, 52, 52, 72, 84, 84, 94, 94, 96, 103, 110, 110, 113, 116, 117, 123, 124, 128, 128, "…", 734, 742, 742, 753, 753], "ζ = 1/4*": [12, 12, 24, 36, 36, 60, 60, 64, 79, 79, 96, 98, 98, 98, 108, 108, 116, 117, 122, 123, 124, "…", 734, 742, 742, 753, 753], "ζ = 1/2": [24, 24, 24, 24, 46, 46, 70, 70, 70, 70, 96, 96, 104, 104, 104, 104, 116, 116, 123, 123, 128, 128, 128, 128, 131, 131, 162, 162, 162, 162, 164, 164, 164, 164, 164, 164, 173, 173, 173, 173, 178, 178, 178, 178, 195, 195, 206, 206, "…", 710, 710, 722, 722, 734, 734, 742, 742, 753, 753]}}, "density_of_states": {"bin_width_cm-1": 40, "percent_of_modes": [0, 2, 5, 8, 8, 7, 8, 10, 6, 4, 4, 6, 4, 5, 6, 5, 5, 4, 3]}, "mean_frequency_cm-1": 377, "mean_frequency_by_element_cm-1": {"Ba": 114, "Ga": 240, "O": 477}, "debye_temperature_of_the_mean_frequency_K": 722, "widest_gap_cm-1": 11, "branch_groups": [{"branches": 190, "range_cm-1": [0, 742], "kinetic_energy_percent": {"O": 59, "Ga": 38}}, {"branches": 2, "range_cm-1": [753, 758], "kinetic_energy_percent": {"O": 93}}], "zero_point_energy_meV_per_atom": 70.0, "vibrational_free_energy_meV_per_atom": {"50 K": 70, "100 K": 69, "200 K": 61, "298 K": 47, "600 K": -34, "1000 K": -195}, "vibrational_entropy_J_per_K_mol_atoms": {"50 K": 0.8, "100 K": 3.7, "200 K": 11.0, "298 K": 17.6, "600 K": 32.4, "1000 K": 44.5}, "isochoric_heat_capacity_J_per_K_mol_atoms": {"50 K": 2.1, "100 K": 6.8, "200 K": 14.4, "298 K": 18.6, "600 K": 23.0, "1000 K": 24.2}, "isochoric_specific_heat_at_298_K_J_per_g_K": 0.467, "mean_on_site_force_constant_N_per_m": {"Ba": 122, "Ga": 300, "O": 239}, "rms_displacement_along_one_axis_at_298_K_Å": {"Ba": 0.072, "Ga": 0.064, "O": 0.069}, "rms_displacement_along_one_axis_at_0_K_Å": {"Ba": 0.034, "Ga": 0.036, "O": 0.051}, "rms_displacement_by_axis_at_298_K_Å": {"Ba": {"c": 0.071, "perpendicular to c": 0.072}, "Ga": {"c": 0.072, "perpendicular to c": 0.059}, "O": {"c": 0.071, "perpendicular to c": 0.069}}}, "structure": {"cell": {"a": 5.808, "c": 23.004}, "sites": [["Ba", "2b", "1/3", "2/3", -0.0004], ["Ga", "2a", 0, 0, 0.0109], ["Ga", "2a", 0, 0, 0.2511], ["Ga", "2b", "1/3", "2/3", 0.2782], ["Ga", "2b", "1/3", "2/3", 0.4402], ["Ga", "2b", "1/3", "2/3", 0.5616], ["Ga", "2b", "1/3", "2/3", 0.7237], ["Ga", "6c", 0.1675, 0.8325, 0.8594], ["Ga", "6c", 0.169, 0.831, 0.143], ["O", "2a", 0, 0, 0.1011], ["O", "2a", 0, 0, 0.3977], ["O", "2b", "1/3", "2/3", 0.196], ["O", "2b", "1/3", "2/3", 0.8056], ["O", "6c", 0.1549, 0.8451, 0.6984], ["O", "6c", 0.1557, 0.8443, 0.3021], ["O", "6c", 0.182, 0.818, 0.502], ["O", "6c", 0.4972, 0.5028, 0.1029], ["O", "6c", 0.4977, 0.5023, 0.8991]], "relaxed_in": "r²SCAN", "starting_structure": "a calculated one from the Materials Project"}, "ground_state": {"method": "r²SCAN", "program": "dft", "energy_above_hull_meV_per_atom": 0, "magnetic_order": "none"}, "notes_on_the_results": {"notes": ["The optical frequencies at Γ are without the shift of the longitudinal modes, which takes none above the highest.", "The zone's boundary is listed only where a wave doubles the cell. The softest mode there has 66% of its kinetic energy on Ga, 24% on O and 10% on Ba, and moves the atoms mostly perpendicular to c."]}, "run_times": {"this_property": ["r²SCAN single point, 190 runs: from 39 s (64 atoms, 72 k-points) to 3.7 min (128 atoms, 36 k-points) on 16 vCPUs (AMD EPYC), summing to 7.0 h.", "r²SCAN DFPT permittivity and Born charges with their ground state (64 atoms, 16 k-points, further k-points of its own for the field's response): 72 s on 16 vCPUs (AMD EPYC).", "phonopy, phonon spectrum and thermal properties from given force constants (64 atoms): 9 s on 4 vCPUs (AMD EPYC).", "phonopy, phonon density of states from given force constants (64 atoms): 3 s on 4 vCPUs (AMD EPYC).", "phonopy, phonon dispersion from given force constants (64 atoms): 3 s on 4 vCPUs (AMD EPYC).", "Together these used 113 vCPU-hours."]}}